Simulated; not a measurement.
{"formula": "VZn3", "space_group": "P4/mmm", "property": "relaxed structure and formation energy", "method": {"name": "r²SCAN", "program": "dft", "known_error": "On magnetic metals in our tests, it missed measured formation enthalpies by 0.08 eV per atom and volumes by 2% on average."}, "notes": ["A learned potential took the relaxation's first steps, and DFT finished it. No distortion of lower symmetry was looked for, except any that an order of spins or orbitals brings, so the crystal may be unstable against one.", "The hull is built from a list of measured and predicted phases of these elements, in the same method. Most of those were relaxed by a learned potential and then loosely by DFT, which in a few left the potential's cell as it was.", "In our tests the cohesive energies of 22 transition metals missed by 0.4 eV per atom on average, and a compound carries its elements' errors in proportion.", "The states at the Fermi level are averaged over about 0.1 eV.", "A label such as Zn1 counts that element's sites, in the structure's order.", "The formation energy is relative to bcc V and hcp Zn.", "r²SCAN can give a metal moments that are too large, or that the real one lacks, and can choose the wrong order."], "values": {"formation_energy_eV_per_atom": -0.106, "energy_above_hull_meV_per_atom": 0, "cohesive_energy_eV_per_atom": 2.38, "band_gap_eV": 0.0, "states_at_fermi_level_per_eV_per_atom": 0.4, "unenhanced_sommerfeld_coefficient_mJ_per_K2_per_mol_of_atoms": 0.94, "density_g_per_cm3": 7.38, "volume_Å3_per_atom": 13.9, "magnetic_order": "antiferromagnetic", "kind_of_order_is_decided_in_this_method": true, "net_moment_μB_per_formula_unit": 0.0, "dimensions_of_bonding": 3, "is_polar": false, "nearest_neighbours_Å": {"V–Zn": 2.68, "Zn–Zn": 2.68}, "neighbours": {"V": "12 Zn (8 at 2.68 and 4 at 2.74 Å) [cuboctahedron]", "Zn1": "8 Zn at 2.68 Å and 4 V at 2.74 Å [cuboctahedron]", "Zn2": "4 V at 2.68 Å and 8 Zn (4 at 2.68 and 4 at 2.74 Å) [cuboctahedron]"}, "shortest_distances_of_other_pairs_Å": {"V–V": 3.7}, "lowest_mixture_of_other_formulas": [{"formula": "VZn2", "space_group": "I4/mmm", "share_of_atoms": 0.75, "formation_energy_eV_per_atom": -0.12, "structure_is_from": "Alexandria"}, {"formula": "Zn", "share_of_atoms": 0.25}], "energy_above_that_mixture_meV_per_atom": -17}, "measured": ["Measured at an unlisted temperature, in space group Pm-3m: a = 3.848 Å (Transactions of the Metallurgical Society of AIME 227, 485, 1963; COD 1527225). The relaxed volume is 2.5% smaller. The relaxed crystal is less symmetric than the measured one: its cell's shape differs by strains of up to 3.1%.", "Measured on VZn3 (Pm-3m): volume 14.24 Å³/atom (diffraction)."], "structure": {"cell": {"a": 3.876, "c": 3.699}, "sites": [["V", "1a", 0, 0, 0], ["Zn", "1c", 0.5, 0.5, 0], ["Zn", "2e", 0, 0.5, 0.5]], "relaxed_in": "r²SCAN", "before_relaxation": {"source": "a measured one from the Crystallography Open Database", "space_group": "Pm-3m", "cell": {"a": 3.848}, "sites": [["V", "1a", 0, 0, 0], ["Zn", "3c", 0, 0.5, 0.5]]}}, "notes_on_the_results": {"notes": ["The crystal's relaxation began in space group Pm-3m with 4 atoms in the primitive cell, and didn't keep that symmetry.", "Another structure of this formula, a measured one (COD 1527225) in space group Pm-3m, is level with the crystal, and has nearly the same volume."]}, "run_times": {"relaxation_and_ground_state": ["r²SCAN single point, 12 runs: from 1 s (4 atoms, 9×9×9 k-mesh, light settings) to 16 s (8 atoms, 432 k-points, spin-polarised, light settings) on 4 vCPUs (AMD EPYC), summing to 77 s.", "r²SCAN single point, 3 runs (spin-polarised): from 20 s (16 atoms, 256 k-points, light settings) to 88 s (8 atoms, 3,456 k-points) on 16 vCPUs (AMD EPYC), summing to 3.2 min.", "r²SCAN relaxation, 2 runs (4 atoms, 686 k-points, spin-polarised, 4 steps): 10 to 11 s each on 4 vCPUs (AMD EPYC).", "r²SCAN relaxation, 4 runs (spin-polarised): from 16 s (4 atoms, 4,000 k-points, 4 steps) to 2.5 min (16 atoms, 192 k-points, 9 steps) on 16 vCPUs (AMD EPYC), summing to 3.5 min.", "r²SCAN single point with band energies (8 atoms, 3,456 k-points, bands at 193 k-points, spin-polarised): 26 s on 16 vCPUs (AMD EPYC).", "Together these used 2.0 vCPU-hours."]}}